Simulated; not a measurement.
{"formula": "CsNb(PO4)2", "space_group": "C2/m", "property": "electronic permittivity and Born charges", "method": {"name": "HSE06 perturbation theory, with the ions held, on the structure from r²SCAN", "program": "dft", "known_error": "In our tests of HSE06 on 19 crystals without moments, the electronic permittivity was typically 2% from the measured one, and at worst 35% too low."}, "notes": ["The indices and the reflectance, at normal incidence, hold well below the gap and above the vibrations, and the polarisability is by Clausius and Mossotti's relation. A single permittivity is a mean over directions, and the single index and the reflectance follow from the mean electronic permittivity. The principal indices are listed lowest first, and the birefringence is their spread.", "Tensors have x along a and y in the plane of a and b, and a Born tensor is that of the atom at its site's listed position, with a row for each direction of the field. An element's sites are numbered in the structure's order.", "The structure's stability wasn't tested in HSE06.", "The remaining notes are on the crystal's structure and ground state.", "In a wide-gap oxide of Ti, V, Nb, Ta, Mo or W, the gap in r²SCAN is typically 0 to 15% below the measured edge of absorption, by our tests."], "values": {"electronic_permittivity": 2.82, "refractive_index": 1.68, "principal_refractive_indices": [1.611, 1.71, 1.716], "birefringence": 0.105, "reflectance_below_the_gap": 0.064, "electronic_polarisability_Å3_per_formula_unit": 18.3, "electronic_permittivity_tensor": [[2.95, 0, 0.01], [0, 2.93, 0], [0.01, 0, 2.6]], "born_charges_e": [{"site": "Cs", "mean": 1.36, "tensor": [[1.25, 0, 0], [0, 1.24, 0], [-0.05, 0, 1.59]]}, {"site": "Nb", "mean": 6.67, "tensor": [[7.69, 0, -1.17], [0, 7.45, 0], [0.57, 0, 4.86]]}, {"site": "P", "mean": 4.46, "tensor": [[4.85, 0, 0.66], [0, 4.97, 0], [-0.37, 0, 3.56]]}, {"site": "O1", "mean": -2.31, "tensor": [[-4.39, 0, -1.7], [0, -1.14, 0], [-1.07, 0, -1.41]]}, {"site": "O2", "mean": -1.59, "tensor": [[-1.39, 0, 0.02], [0, -1.36, 0], [0.28, 0, -2.01]]}, {"site": "O3", "mean": -2.29, "tensor": [[-1.77, -1.25, 0.8], [-1.18, -3.41, 1.49], [0.45, 0.83, -1.68]]}]}, "structure": {"cell": {"a": 8.737, "b": 5.26, "c": 8.863, "beta": 93.48}, "sites": [["Cs", "2a", 0, 0, 0], ["Nb", "2c", 0, 0, 0.5], ["P", "4i", 0.3569, 0, 0.6924], ["O", "4i", 0.2114, 0, 0.5811], ["O", "4i", 0.322, 0, 0.8535], ["O", "8j", 0.0482, 0.264, 0.3517]], "relaxed_in": "r²SCAN", "starting_structure": "a measured one from the Crystallography Open Database"}, "ground_state": {"method": "r²SCAN", "program": "dft", "energy_above_hull_meV_per_atom": 0, "magnetic_order": "none"}, "run_times": {"this_property": ["HSE06 single point (12 atoms, 18 k-points): 11 s on 16 vCPUs (AMD EPYC).", "HSE06 DFPT permittivity and Born charges with their ground state (12 atoms, 18 k-points, further k-points of its own for the field's response): 45 s on 16 vCPUs (AMD EPYC).", "Together these used 15 vCPU-minutes."]}}